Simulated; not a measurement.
{"material": "amorphous Al₂Ba₂O₅ on monolayer MoS₂", "family": "amorphous insulators on monolayer channels", "design": {"channel": "MoS2", "host": "Al", "guest": "Ba", "share": 0.5, "nitrogen": 0}, "what": "one cell of amorphous Al₂Ba₂O₅", "formula": "Al24Ba24O60", "method": "Quenched from the melt with the learned potential PET-MAD, which also gave the vibrations, and relaxed with its cell in r²SCAN (our DFT code). The gap with vibrations is from one snapshot, so its difference from the gap at rest is noisy. A gap is at Γ. It passes over one filled level for every 20 anions, and up to as many empty ones that are spread over fewer than ten atoms. Our DFT code is version 0.2.0, and VASP is version 6.6.1, in our patched build r10. PET-MAD gives forces in two ways, as the gradient of its energy and by a quicker direct prediction, which needn't agree with it. This cell was quenched with the gradient, and the glasses in the method's own check against measurements with the direct forces. The optical permittivity is from r²SCAN in VASP.", "check_against_measurements": {"summary": "This method failed its check, against 20 barriers for holes by photoemission on MoS₂ and WS₂ of one or more layers. A change of insulator was 1.31 eV off (root mean square), where 0.5 was allowed and predicting no change gives 1.28. The values were 1.0 eV off, and the worst, one each of TiO₂ and ZnO, 2.5 eV. Three changes of channel on silica were 0.95 eV off, against 0.57. Six conduction edges by internal photoemission were from 0.4 eV too low to 1.4 eV too high. These figures are from before hydrogen was tethered to the anions in the melt. The channel's gap, which the barrier for electrons subtracts, is unchecked, as are the density, the permittivity and the bonds.", "properties": {}}, "caveats": ["By our own rule, a cell is partly crystallised if its cations' strongest Bragg peak is over half a perfect crystal's. Glassy ones have 0.15 to 0.4 of it, and some lie between.", "The hybrid's gaps of these glasses can miss those of real films by about 2 eV either way. Silica's is 9.9 eV against a measured 8.9 (Afanas'ev and Stesmans, 2000)."], "quench_ps": 13.8, "partly_crystallised": false, "density_g_cm3": 4.15, "optical_permittivity_zz": 2.899, "gap_ev": {"r2scan": 3.301, "hse06": 4.23, "dielectric_dependent_pbe0": 5.755, "dielectric_dependent_pbe0_with_vibrations": 5.449}, "cations": {"Al": {"anions_around": 4.042, "median_bond_angstrom": 1.766}, "Ba": {"anions_around": 5.542, "median_bond_angstrom": 2.726}}, "largest_force_left_ev_angstrom": 0.043, "structure_from_learned_potential": {"lattice_angstrom": [[12.544, 0.0, 0.0], [0.0, 12.544, 0.0], [0.0, 0.0, 12.544]], "sites_fractional": [["Al", 0.8907, 0.3967, 0.4317], ["O", 0.5598, 0.2892, 0.5422], ["O", 0.2412, 0.0094, 0.0554], ["Al", 0.8585, 0.3715, 0.8476], ["Ba", 0.5754, 0.9135, 0.3202], ["O", 0.1159, 0.798, 0.3044], ["O", 0.3556, 0.4657, 0.8728], ["Ba", 0.4451, 0.0712, 0.9861], ["O", 0.8246, 0.307, 0.5057], ["O", 0.3498, 0.3446, 0.6667], ["O", 0.0841, 0.6115, 0.8998], ["O", 0.0607, 0.8101, 0.7802], ["O", 0.2774, 0.2238, 0.9643], ["O", 0.5967, 0.0641, 0.4592], ["Ba", 0.7091, 0.4325, 0.6249], ["Al", 0.8132, 0.8257, 0.5291], ["Ba", 0.6004, 0.631, 0.1705], ["O", 0.7958, 0.4142, 0.9658], ["Al", 0.2165, 0.5597, 0.4309], ["Al", 0.2237, 0.3587, 0.6004], ["O", 0.6161, 0.0108, 0.0894], ["Al", 0.2232, 0.9408, 0.9338], ["Al", 0.0822, 0.7505, 0.9082], ["Ba", 0.2647, 0.6846, 0.1823], ["Ba", 0.0335, 0.589, 0.6797], ["Ba", 0.1481, 0.4121, 0.8957], ["O", 0.5317, 0.3918, 0.7324], ["Ba", 0.7181, 0.0975, 0.7743], ["O", 0.9371, 0.6783, 0.3698], ["O", 0.7048, 0.7958, 0.4489], ["O", 0.3363, 0.6111, 0.3835], ["O", 0.4931, 0.2199, 0.3308], ["Al", 0.2715, 0.1358, 0.5051], ["Al", 0.7061, 0.905, 0.0738], ["O", 0.3841, 0.8239, 0.3077], ["Ba", 0.237, 0.9671, 0.2729], ["O", 0.86, 0.7018, 0.5778], ["O", 0.0163, 0.9997, 0.6664], ["O", 0.2674, 0.1629, 0.3681], ["Ba", 0.1298, 0.3351, 0.2947], ["Al", 0.0256, 0.9466, 0.7941], ["O", 0.8408, 0.9552, 0.0809], ["Al", 0.4138, 0.725, 0.4029], ["Al", 0.6705, 0.141, 0.0923], ["Ba", 0.7979, 0.4102, 0.1681], ["Ba", 0.1142, 0.8638, 0.5409], ["O", 0.1183, 0.0141, 0.8728], ["Al", 0.3575, 0.2216, 0.2792], ["O", 0.6804, 0.818, 0.1769], ["O", 0.874, 0.4894, 0.7697], ["Ba", 0.886, 0.774, 0.2033], ["Al", 0.648, 0.6672, 0.4607], ["Al", 0.8892, 0.9898, 0.6111], ["O", 0.4039, 0.1613, 0.5514], ["Al", 0.8687, 0.613, 0.4692], ["O", 0.1354, 0.6582, 0.4932], ["O", 0.1383, 0.5629, 0.3094], ["O", 0.4202, 0.7669, 0.5362], ["O", 0.7423, 0.166, 0.9788], ["O", 0.7867, 0.898, 0.6513], ["O", 0.9769, 0.2973, 0.867], ["O", 0.1145, 0.1994, 0.132], ["O", 0.9396, 0.4987, 0.5074], ["O", 0.3965, 0.5807, 0.6851], ["O", 0.4977, 0.1686, 0.7597], ["O", 0.3334, 0.9642, 0.8482], ["O", 0.9668, 0.7914, 0.9822], ["O", 0.9041, 0.9249, 0.485], ["O", 0.4149, 0.6064, 0.0741], ["Ba", 0.9576, 0.1395, 0.0016], ["Ba", 0.2593, 0.1495, 0.7771], ["O", 0.588, 0.4064, 0.2289], ["Ba", 0.4304, 0.9509, 0.6451], ["Ba", 0.3658, 0.679, 0.8862], ["Ba", 0.7039, 0.7493, 0.7516], ["O", 0.1852, 0.2245, 0.573], ["O", 0.9307, 0.3591, 0.3098], ["Ba", 0.6198, 0.3281, 0.9062], ["Ba", 0.7871, 0.1323, 0.4152], ["O", 0.2545, 0.0006, 0.5308], ["O", 0.2018, 0.8035, 0.9617], ["O", 0.803, 0.603, 0.1316], ["O", 0.5417, 0.6692, 0.3696], ["O", 0.3347, 0.3566, 0.257], ["O", 0.6013, 0.6355, 0.59], ["O", 0.7421, 0.5651, 0.4315], ["Al", 0.519, 0.1759, 0.4691], ["Al", 0.0744, 0.6788, 0.3634], ["O", 0.7358, 0.8382, 0.9476], ["O", 0.5531, 0.2306, 0.0897], ["Ba", 0.8664, 0.6068, 0.9477], ["O", 0.7693, 0.2925, 0.7718], ["Al", 0.4057, 0.455, 0.744], ["O", 0.3447, 0.1455, 0.1656], ["Al", 0.5817, 0.2684, 0.2251], ["Al", 0.4762, 0.6842, 0.6369], ["Ba", 0.4621, 0.4456, 0.4024], ["Al", 0.232, 0.1524, 0.077], ["O", 0.702, 0.1918, 0.2224], ["O", 0.8343, 0.1133, 0.6116], ["O", 0.5067, 0.7716, 0.7431], ["O", 0.9025, 0.9758, 0.8568], ["Al", 0.8697, 0.8894, 0.9592], ["Ba", 0.3998, 0.401, 0.0685], ["O", 0.1339, 0.4053, 0.6948], ["Ba", 0.9732, 0.2536, 0.6581], ["Al", 0.4796, 0.2707, 0.6619], ["O", 0.2367, 0.4336, 0.4832]]}, "structure_after_r2scan": {"lattice_angstrom": [[12.857, 0.398, -0.07], [0.398, 12.263, 0.206], [-0.07, 0.206, 12.461]], "sites_fractional": [["Al", 0.8552, 0.4528, 0.4181], ["O", 0.552, 0.2749, 0.5471], ["O", 0.2349, 0.0108, 0.0614], ["Al", 0.8902, 0.3516, 0.844], ["Ba", 0.5743, 0.9273, 0.3075], ["O", 0.1326, 0.8199, 0.3173], ["O", 0.3526, 0.4702, 0.8622], ["Ba", 0.4314, 0.0847, 0.9479], ["O", 0.7863, 0.3485, 0.4688], ["O", 0.3559, 0.3342, 0.6683], ["O", 0.0954, 0.5962, 0.9309], ["O", 0.0538, 0.7919, 0.8029], ["O", 0.2593, 0.2142, 0.9436], ["O", 0.6012, 0.0598, 0.4575], ["Ba", 0.6775, 0.4204, 0.6249], ["Al", 0.8134, 0.8535, 0.5276], ["Ba", 0.5828, 0.6173, 0.1702], ["O", 0.8677, 0.3689, 0.9814], ["Al", 0.2304, 0.5719, 0.4318], ["Al", 0.2337, 0.3634, 0.5999], ["O", 0.604, 0.0021, 0.0625], ["Al", 0.2129, 0.9341, 0.9475], ["Al", 0.0832, 0.7374, 0.9355], ["Ba", 0.2709, 0.6984, 0.1804], ["Ba", 0.0449, 0.6025, 0.6897], ["Ba", 0.1483, 0.3967, 0.8906], ["O", 0.5313, 0.3437, 0.7596], ["Ba", 0.7196, 0.1117, 0.7744], ["O", 0.9533, 0.7052, 0.3798], ["O", 0.7163, 0.8084, 0.4432], ["O", 0.3467, 0.6204, 0.3843], ["O", 0.4813, 0.2139, 0.3255], ["Al", 0.2684, 0.1409, 0.5027], ["Al", 0.6946, 0.8894, 0.0682], ["O", 0.3976, 0.8314, 0.3073], ["Ba", 0.2436, 0.9766, 0.2709], ["O", 0.8719, 0.7284, 0.5853], ["O", 0.0118, 0.992, 0.6804], ["O", 0.2631, 0.1676, 0.3636], ["Ba", 0.1215, 0.3618, 0.2955], ["Al", 0.0108, 0.9303, 0.8085], ["O", 0.8222, 0.9374, 0.092], ["Al", 0.4281, 0.7276, 0.405], ["Al", 0.6567, 0.1288, 0.0817], ["Ba", 0.7977, 0.3712, 0.1729], ["Ba", 0.1077, 0.8784, 0.5321], ["O", 0.0944, 0.9958, 0.8938], ["Al", 0.3467, 0.2294, 0.2735], ["O", 0.6643, 0.8034, 0.1738], ["O", 0.9177, 0.4785, 0.7841], ["Ba", 0.8511, 0.7276, 0.2062], ["Al", 0.6657, 0.6776, 0.4572], ["Al", 0.8908, 0.0125, 0.6151], ["O", 0.3998, 0.1532, 0.5437], ["Al", 0.8899, 0.6389, 0.4813], ["O", 0.1455, 0.6666, 0.4984], ["O", 0.1496, 0.5814, 0.3105], ["O", 0.4363, 0.7614, 0.54], ["O", 0.7367, 0.1711, 0.9811], ["O", 0.7834, 0.928, 0.6473], ["O", 0.9973, 0.2546, 0.8281], ["O", 0.1102, 0.2174, 0.1228], ["O", 0.9382, 0.5063, 0.5185], ["O", 0.4506, 0.5503, 0.6697], ["O", 0.5028, 0.1207, 0.7458], ["O", 0.3085, 0.9537, 0.8489], ["O", 0.9659, 0.7743, 0.0064], ["O", 0.9008, 0.9529, 0.4857], ["O", 0.4103, 0.6039, 0.065], ["Ba", 0.954, 0.1386, 0.0038], ["Ba", 0.1786, 0.1299, 0.763], ["O", 0.5815, 0.395, 0.2263], ["Ba", 0.4205, 0.9468, 0.6575], ["Ba", 0.3632, 0.6791, 0.8785], ["Ba", 0.7149, 0.7649, 0.7523], ["O", 0.1833, 0.2378, 0.5639], ["O", 0.9259, 0.4181, 0.3066], ["Ba", 0.6532, 0.3575, 0.9304], ["Ba", 0.7704, 0.1485, 0.4216], ["O", 0.2427, 0.0099, 0.5464], ["O", 0.1983, 0.7942, 0.9833], ["O", 0.7668, 0.5633, 0.1144], ["O", 0.5554, 0.6649, 0.3765], ["O", 0.3245, 0.3697, 0.2544], ["O", 0.6338, 0.642, 0.5907], ["O", 0.775, 0.5875, 0.417], ["Al", 0.5124, 0.1674, 0.4667], ["Al", 0.0864, 0.6992, 0.3661], ["O", 0.7416, 0.8163, 0.9525], ["O", 0.5449, 0.2311, 0.0777], ["Ba", 0.888, 0.5801, 0.9594], ["O", 0.7744, 0.3158, 0.7803], ["Al", 0.4177, 0.4357, 0.7463], ["O", 0.337, 0.1633, 0.1544], ["Al", 0.5688, 0.2564, 0.2176], ["Al", 0.5037, 0.6748, 0.6375], ["Ba", 0.4586, 0.4381, 0.3996], ["Al", 0.2244, 0.1584, 0.0696], ["O", 0.682, 0.1641, 0.2185], ["O", 0.8463, 0.1463, 0.6124], ["O", 0.5177, 0.7556, 0.7503], ["O", 0.8887, 0.9612, 0.866], ["Al", 0.8655, 0.8743, 0.9745], ["Ba", 0.3883, 0.398, 0.059], ["O", 0.1439, 0.416, 0.6892], ["Ba", 0.9709, 0.3072, 0.6196], ["Al", 0.4748, 0.2418, 0.6672], ["O", 0.2536, 0.4404, 0.4824]]}, "run_times": ["r²SCAN and HSE06 on the channel in our DFT code, 2 runs (3 to 12 atoms): 8 to 30 s each on 16 vCPUs (AMD EPYC, Intel Xeon).", "melt and quench of the film with PET-MAD, 16 runs (129 atoms): 1,445 to 2,740 s each on 4 vCPUs (AMD EPYC, Intel Xeon).", "relaxation of the sheet on the film with PET-MAD and D3, 16 runs (165 atoms): 342 to 574 s each on 4 vCPUs (AMD EPYC).", "r²SCAN+rVV10 relaxation of the stack in our DFT code, 16 runs (165 atoms): 87 to 425 s each on 16 vCPUs (AMD EPYC, Intel Xeon).", "melt, quench and vibrations of the glass with PET-MAD, on its energy's gradient, 6 runs (108 atoms): 2,000 to 3,455 s each on 4 vCPUs (AMD EPYC, Intel Xeon).", "r²SCAN relaxation of the glass in our DFT code, 6 runs (108 atoms): 243 to 555 s each on 16 vCPUs (AMD EPYC, Intel Xeon).", "levels of the glass in our DFT code, once with HSE06 and twice with dielectric-dependent PBE0, 6 runs (108 atoms): 201 to 757 s each on 16 vCPUs (AMD EPYC, Intel Xeon)."]}